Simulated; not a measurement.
{"formula": "HfV2O7", "space_group": "Pa-3", "property": "point defect", "of": {"defect": "V on Hf's site"}, "method": {"name": "DD-RSH-CAM supercell at one k-point, with the atoms held where r²SCAN left them after a search in PBEsol, and corrected for its size", "program": "VASP 6.6.1, with our DFT code for the band gap and the permittivities, and pydefect 0.10.1 for the correction", "known_error": "This sort of defect wasn't checked systematically, but donors' levels deeper than 0.1 eV were 0.4 eV from measured ones on average, and anion vacancies' 0.2 eV."}, "notes": ["Where V has a partly filled d or f shell, its levels are less sure, since its structures and spins come from semilocal functionals, and a hybrid too can misplace such a shell.", "Only the nearest neighbours are listed, so longer bonds may be left out.", "The remaining notes are on the crystal's structure and ground state.", "In our tests on thirteen oxides of pentavalent V, the gap in r²SCAN was from 13% narrower than the measured one to 30% wider, and more often wider."], "caution": "Some of these results are doubtful; see the notes after them.", "values": {"host_band_gap_eV": 6.08, "stable_charges": null, "transition_levels": [{"charges": "+1/0", "above_valence_band_eV": 1.77, "below_conduction_band_eV": 4.31}, {"charges": "0/-1", "above_valence_band_eV": 3.2, "below_conduction_band_eV": 2.89}]}, "structure": {"cell": {"a": 8.874}, "sites": [["Hf", "4a", 0, 0, 0], ["V", "8c", 0.3854, 0.3854, 0.3854], ["O", "4b", 0.5, 0.5, 0.5], ["O", "24d", 0.0634, 0.7039, 0.4078]], "relaxed_in": "r²SCAN", "starting_structure": "a calculated one from the Materials Project"}, "ground_state": {"method": "r²SCAN", "program": "our DFT code", "energy_above_hull_meV_per_atom": 0, "magnetic_order": "none"}, "notes_on_the_results": {"notes": ["Charges from +1 to −3 were calculated, in a supercell of 80 atoms whose images lie 12.6 Å apart. There, at one mean-value k-point, away from Γ, VASP relaxed 23 defect structures with PBEsol, and then, with r²SCAN, the best at each charge that the defect held. A relaxation stops, often at its first step in the second functional, once it is predicted to gain under 4 meV more in the first or 8 meV in the second, and that gain is counted. One that runs out of steps may have up to 50 meV left. The size correction (after Kumagai and Oba) uses a static permittivity of 14.4.", "VASP then ran DD-RSH-CAM on six of the defect's structures and on the perfect cell, with the atoms held. Those are the states that were stable in r²SCAN or might become so, with any other spin that lay lowest in PBEsol but that neither of the two could hold, and the hybrid hasn't tested any other charge. The valence-band top is the perfect cell's highest level, moved by r²SCAN's step from its k-point to the true top, and the gap of 6.1 eV is DD-RSH-CAM's by our DFT code. These values leave out spin–orbit coupling, which hardly changes the ground state's gap. DD-RSH-CAM's share of exact exchange falls from 100% at short range to 26% at long range, which is the inverse of the crystal's electronic permittivity, and is half way between at 0.4 Å. Where a band edge is made of d levels whose shell isn't full, DD-RSH-CAM's gap can be far too wide: by 1 to 3 eV in the monoxides from MnO to NiO (Liu et al., 2020, J. Phys.: Condens. Matter 32, 015502). In our tests it is 0.7 eV too wide in TiO₂, whose shell is empty, and in LiCoO₂, whose cobalt has no moment, it is 6.5 eV where HSE06 gives 4.2.", "A charge of −3 isn't counted, since its last carriers may belong to the host, and stay near the defect only in so small a cell. But it may be a real state of the defect.", "As the Fermi level rises through the gap, the defect's charge seems to go from +1 to 0, then −1, then −3. (+1/0) lies 1.77 eV above the valence-band top and 4.31 eV below the conduction-band bottom. (0/−1) lies 3.20 eV above the valence-band top and 2.89 eV below the conduction-band bottom. (−1/−3) isn't settled, and came out 3.99 eV above the valence-band top and 2.09 eV below the conduction-band bottom. It takes more than one electron at once (negative U), and there the charge −2 lies 1.96 eV higher.", "Counting from the valence-band top, the study from r²SCAN's energies, in HSE06's gap of 4.1 eV, has (+1/0) at 2.42 eV; (0/−1) at 2.98 eV; (−1/−2) at 3.78 eV. That puts (+1/0) 1.73 eV, (0/−1) 1.16 eV and (−1/−2) 0.37 eV below HSE06's conduction-band bottom.", "At a charge of +1, it has 6 O at 1.86 to 1.90 Å, where Hf had 6 O at 2.06 Å. At a charge of 0, with one unpaired electron and 84% of the atoms' spin on one V, it has 6 O at 1.90 to 1.93 Å, where Hf had 6 O at 2.06 Å. At a charge of −1, with two unpaired electrons and 77% of the atoms' spin on one V, it has 6 O at 1.96 Å, where Hf had 6 O at 2.06 Å. At a charge of −3, with two unpaired electrons and 87% of the atoms' spin on three V, it has 6 O at 1.95 Å, where Hf had 6 O at 2.06 Å.", "At a charge of −3, DD-RSH-CAM leaves a force of 5.0 eV/Å, net of any in the perfect cell, on an atom, so that state might gain up to some tenths of an eV by relaxing."]}, "run_times": {"this_property": ["Our DFT code, r²SCAN DFPT permittivity and Born charges with their ground state (40 atoms, 3×3×3 k-mesh, further k-points of its own for the field's response): 38 s on 16 vCPUs (AMD EPYC).", "Our DFT code, RPA@r²SCAN dielectric matrix at one q-point with its ground state (40 atoms, 1 k-point, 2,915 empty bands, 100 eV screening cutoff): 3.0 min on 16 vCPUs (AMD EPYC).", "Our DFT code, DD-RSH-CAM single point (40 atoms, 3×3×3 k-mesh): 5.0 min on 16 vCPUs (AMD EPYC).", "Our DFT code, DD-RSH-CAM's screened stand-in single point with band energies (40 atoms, 3×3×3 k-mesh, bands at 1 k-point): 3.9 min on 32 vCPUs (AMD EPYC).", "Our DFT code, HSE06 single point with band energies (40 atoms, 3×3×3 k-mesh, bands at 1 k-point): 2.8 min on 32 vCPUs (AMD EPYC).", "Our DFT code, r²SCAN single point with band energies (40 atoms, 32 k-points, bands at 4 k-points): 17 s on 4 vCPUs (AMD EPYC 9R45).", "Our DFT code, r²SCAN DFPT Γ-point phonons, permittivity and Born charges with their ground state (40 atoms, 3×3×3 k-mesh, further k-points of its own for the field's response): 12 min on 4 vCPUs (Intel Xeon Platinum 8259CL).", "pydefect, finite-size charge corrections, 30 runs: 2 to 3 s each on 4 vCPUs (AMD EPYC), summing to 64 s.", "Its runs, timed or not, include those on the perfect crystal, and the semilocal search for the defect's structures."]}}